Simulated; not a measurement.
{"film": "amorphous In–Ga–Zn oxide (In:Ga:Zn = 10:1:1)", "defect": "an oxygen vacancy", "method": "Plane-wave PAW DFT in VASP 6.6.1, with the potentials In_d, Ga_d_GW, Zn, O and H, at 450 eV, in a periodic amorphous cell of about 72 metal atoms, made self-consistent at the one k-point (¼, ¼, ¼). Each run begins with a rough one in PBEsol, which in a charged cell gives a BRMIX warning, as it starts from neutral atoms. Every run is a single point at a structure that r²SCAN relaxed in our DFT code, in a cell that a learned potential had quenched. A defect's structure is a minimum from a search about one site. It needn't be the lowest there, nor its charge the stable one. The cell has one defect for about 100 O, and a uniform background cancels any charge. Its O are matched to the perfect film's by the least movement, which also names any vacant site, and a distance from the defect is from the nearest of that site and its H. The O K edge is the absorption of X-rays by one O's 1s electron, in the dipole approximation, as the mean of three polarisations. The cell is made self-consistent, without spin, with a whole 1s electron or half of one taken from that O and from the cell, in the meta-GGA r²SCAN or LAK. With that density held, the empty levels are found at four special k-points. A line's energy is its level, plus the cost in total energy of the whole hole in the same functional, plus one constant for each method, which puts crystalline ZnO's highest peak at 537.6 eV, the median of seven published spectra, which span 1.1 eV. Lines are Gaussians, 1 eV wide at half height, and there are no vibrations or excitations of a second electron. Everything is for 528 to 548 eV. The edge is where the cross-section first reaches 0.25 Mb, the mean energy is weighted by it, and a peak is a maximum that stands out by 3% of the highest. An initial-state shift is the depth of r²SCAN's 1s level with no hole, less the mean in the perfect cell. For that, the levels of the half of the atoms that lie furthest from the defect are aligned with the perfect cell's. The O is the hydroxyl's, or at a vacancy the one within 4 Å whose level the vacancy changes most, up or down. It's compared with the O at the same site of the perfect film. A film's spectrum would be the mean over all its O. The initial-state shifts aren't corrected for the charged defect's periodic images or background. In, Ga and Zn count as bonded to O within 2.65, 2.35 and 2.5 Å, and to H within 2.45, 2.2 and 2.25, and H to O within 1.3.", "film's_making": "The film is modelled by 7 cubic, periodic and stoichiometric cells of 177 atoms, with no surface and no hydrogen of their own. A learned potential cooled each from a melt, at 30 K/ps from 1,900 to 700 K, at no pressure. Most compositions were cooled more slowly, but those like this one then tend to crystallise. 1 more of this film's cells was dropped for beginning to crystallise. r²SCAN relaxed the cells to zero pressure, though a cube keeps a shear stress of about 1 GPa, and aged them: it put a vacancy (neutral, and +2) or a proton at each O, or a hydride beside each metal atom, relaxed, undid that and relaxed again, and kept any form that was over 0.04 eV lower with no O–O or metal–metal bond. A wider search can still find lower ones. A sputtered or ALD film isn't made so, and its structure may differ.", "known_errors": "At three sites in r²SCAN with a whole hole, a 3×3×3 mesh in place of the four k-points changed the cross-section by 1% on average, and moved the edge and peaks by at most 0.1 eV, though a faint peak can come or go. No larger cell was tried, and no second code has repeated a spectrum.", "lab_check": "Six measured peaks of crystalline β-Ga₂O₃, In₂O₃ and Mg(OH)₂ were compared with our nearest ones. On the scale that we had fixed beforehand, from the highest peaks of ZnO and MgO, r²SCAN's with a whole hole were 1.0 eV off on average, or 30% of the peaks' spacing, which misses our bar of 15%. That matched different peaks of MgO, so after seeing the spectra we set the scale here on ZnO alone. On it the miss is 0.5 eV (15%) with a whole hole in either functional, which is no fresh test. Half a hole does as well on the oxides, but gives no separate first peak in the hydroxide. The heights weren't checked, and we found no measured spectrum of a film like these or of a defect.", "series": "O K edges: oxygen vacancies in amorphous In–Ga–Zn oxide (In:Ga:Zn = 10:1:1)", "cell": {"name": "cell 4, site 130, from a later search", "atoms_with_no_defect": "In60 Ga6 Zn6 O105", "side_Å": 13.36, "film's_density_g/cm³": 6.57}, "charge": "+2", "metals_about_the_vacant_site_in_the_perfect_film": "In3Zn", "atoms_within_4_Å_of_the_defect_or_described_below,_by_their_numbers_in_this_cell,_xyz_in_Å": "the vacant site: 0.00 0.00 0.00; In 5: 0.81 -1.82 0.09; O 169: 1.51 -0.64 -1.47; Zn 70: -2.02 -0.55 0.71; In 39: 1.02 1.39 -1.42; O 124: -1.14 0.80 1.78; O 143: 1.56 1.75 0.68; O 133: -1.22 -2.13 -0.06; O 172: 1.09 -1.19 2.27; O 138: -2.62 0.40 -1.04; In 18: 0.93 0.91 2.63; Zn 71: -1.54 2.50 0.88; O 134: -0.46 2.95 -0.74; O 175: -0.24 1.50 -3.15; O 78: 2.89 -1.93 0.48; O 142: -1.12 -1.59 -3.13; In 9: -2.72 -1.79 -1.87; In 23: -2.19 1.97 -2.63; O 135: -3.04 -1.46 2.12", "about_this_form": ["The film doesn't go back once this defect is undone, so its changes include a lasting rearrangement."], "O": "atom 172", "is": "the most changed O within 4 Å", "neighbours_(and_how_many_O_each_metal_has)": "In at 2.13 Å (5 O), In at 2.14 Å (5 O), In at 2.29 Å (5 O), In at 2.29 Å (5 O)", "from_the_defect_Å": 2.79, "in_the_perfect_film": "In at 2.04 Å (5 O), In at 2.07 Å (5 O), In at 2.10 Å (5 O)", "moved_from_there_Å": 0.55, "initial-state_shift_in_r²SCAN_eV": 0.7, "of_which_the_change_from_the_perfect_film_eV": 0.68, "absorption_in_the_perfect_film": {"cross-section_in_Mb_at_every_0.5_eV_from_528_eV": {"r²SCAN, whole hole": "0.00 0.00 0.00 0.00 0.01 0.05 0.15 0.31 0.55 0.77 0.86 0.87 0.79 0.67 0.66 0.76 0.84 0.79 0.70 0.64 0.61 0.58 0.50 0.45 0.47 0.43 0.37 0.36 0.34 0.32 0.34 0.35 0.32 0.31 0.34 0.37 0.36 0.35 0.37 0.39 0.38", "r²SCAN, half a hole": "0.00 0.00 0.00 0.01 0.03 0.09 0.19 0.35 0.54 0.67 0.80 0.88 0.83 0.77 0.81 0.91 0.98 0.98 0.89 0.84 0.83 0.74 0.64 0.61 0.58 0.52 0.49 0.44 0.36 0.37 0.42 0.40 0.36 0.38 0.41 0.40 0.39 0.41 0.42 0.41 0.38", "LAK, whole hole": "0.00 0.00 0.00 0.00 0.02 0.06 0.16 0.33 0.56 0.76 0.83 0.85 0.80 0.68 0.66 0.76 0.82 0.75 0.67 0.61 0.59 0.57 0.49 0.44 0.45 0.41 0.35 0.34 0.33 0.31 0.33 0.34 0.32 0.31 0.34 0.36 0.35 0.36 0.37 0.38 0.36"}, "peaks_in_eV_(and_Mb)": {"r²SCAN, whole hole": "533.4 (0.88), 536.0 (0.84), 543.3 (0.35)", "r²SCAN, half a hole": "533.5 (0.88), 536.2 (0.99), 543.1 (0.42), 547.1 (0.42)", "LAK, whole hole": "533.5 (0.85), 535.9 (0.82), 543.4 (0.34)"}, "edge_eV": {"r²SCAN, whole hole": 531.33, "r²SCAN, half a hole": 531.22, "LAK, whole hole": 531.29}, "mean_energy_eV": {"r²SCAN, whole hole": 538.22, "r²SCAN, half a hole": 538.33, "LAK, whole hole": 538.18}}, "absorption_with_the_defect": {"cross-section_in_Mb_at_every_0.5_eV_from_528_eV": {"r²SCAN, whole hole": "0.00 0.00 0.00 0.00 0.00 0.01 0.04 0.16 0.45 0.86 1.14 1.14 0.93 0.69 0.64 0.76 0.81 0.81 0.79 0.72 0.63 0.56 0.47 0.40 0.37 0.40 0.40 0.38 0.37 0.34 0.32 0.30 0.27 0.28 0.30 0.32 0.37 0.39 0.41 0.42 0.40", "r²SCAN, half a hole": "0.00 0.00 0.00 0.00 0.01 0.03 0.10 0.25 0.50 0.80 1.06 1.18 1.06 0.81 0.75 0.85 0.99 1.07 1.05 0.95 0.83 0.70 0.56 0.50 0.53 0.53 0.50 0.48 0.43 0.39 0.37 0.34 0.32 0.33 0.34 0.38 0.41 0.43 0.45 0.45 0.42", "LAK, whole hole": "0.00 0.00 0.00 0.00 0.00 0.01 0.04 0.18 0.47 0.86 1.11 1.11 0.92 0.69 0.65 0.77 0.79 0.79 0.74 0.66 0.58 0.52 0.45 0.38 0.36 0.38 0.40 0.38 0.36 0.33 0.31 0.30 0.27 0.28 0.30 0.32 0.36 0.39 0.40 0.41 0.39"}, "peaks_in_eV_(and_Mb)": {"r²SCAN, whole hole": "533.2 (1.18), 536.6 (0.81)", "r²SCAN, half a hole": "533.5 (1.18), 536.6 (1.07), 540.2 (0.54)", "LAK, whole hole": "533.2 (1.14), 535.9 (0.80), 540.9 (0.40)"}, "edge_eV": {"r²SCAN, whole hole": 531.69, "r²SCAN, half a hole": 531.5, "LAK, whole hole": 531.65}, "mean_energy_eV": {"r²SCAN, whole hole": 538.13, "r²SCAN, half a hole": 538.19, "LAK, whole hole": 538.11}}, "change_from_the_perfect_film_eV": {"edge": {"r²SCAN, whole hole": 0.36, "r²SCAN, half a hole": 0.28, "LAK, whole hole": 0.37}, "mean energy": {"r²SCAN, whole hole": -0.09, "r²SCAN, half a hole": -0.13, "LAK, whole hole": -0.06}}, "run_times": ["r²SCAN ground state, with core levels and field gradients, in VASP, 2 runs (176 to 177 atoms): 661 to 873 s each on 16 vCPUs (Intel Xeon).", "r²SCAN single point with a core hole, and its absorption at that density, in VASP, 2 runs (176 to 177 atoms): 2,546 to 3,550 s each on 16 vCPUs (AMD EPYC).", "r²SCAN single point with half a core hole, and its absorption at that density, in VASP, 2 runs (176 to 177 atoms): 2,488 to 3,383 s each on 16 vCPUs (AMD EPYC, Intel Xeon).", "LAK single point with a core hole, and its absorption at that density, in VASP, 2 runs (176 to 177 atoms): 2,337 to 2,950 s each on 16 vCPUs (AMD EPYC, Intel Xeon).", "LAK ground state, with core levels and field gradients, in VASP, 2 runs (176 to 177 atoms): 632 to 1,038 s each on 16 vCPUs (AMD EPYC, Intel Xeon)."]}